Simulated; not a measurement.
{"formula": "InGa3P4", "space_group": "P-43m", "property": "surface energy and band edges", "of": {"face": "(1 0 0)", "termination": "half a plane of Ga, with 2 P at 1.34 Å beneath it as cut"}, "method": {"name": "r²SCAN on a slab, with HSE06 for the band edges that are marked so", "program": "dft", "known_error": "In our tests on ten faces, ionisation energies were on average 0.4 eV off in HSE06 and 0.8 in r²SCAN, and up to 1.1 and 1.7 too low (MgO), and seven faces' affinities 0.3 and 0.4 eV off on average, and up to 0.9 and 1.2; the surface energy is untested."}, "notes": ["The band edges are the crystal's own, and leave out the face's states in the gap.", "The cut leaves half of one plane on each side, and a face that ends in a whole plane can have very different values.", "The cut breaks 12.9 Ga–P (2.38 Å) bonds per nm², for the two new faces together.", "The slab is bare and stoichiometric. A learned potential (PET-OMat) chose its cut and starting positions, from which r²SCAN relaxed it, with its middle held. A reconstruction may have been missed.", "The remaining notes are on the crystal's structure and ground state.", "The gap in r²SCAN is typically 20 to 30% too narrow, by our tests."], "caution": "Some of these results are doubtful; see the notes after them.", "values": {"surface_energy_J_per_m2": 1.09, "ionisation_energy_eV": 5.12, "electron_affinity_eV": 3.52, "ionisation_energy_hse06_eV": 5.32, "electron_affinity_hse06_eV": 3.28, "gap_at_face_eV": 1.37, "empty_surface_states_below_conduction_bottom_eV": 0.23, "tensile_surface_stress_averaged_over_directions_N_per_m": -0.2, "outer_atoms_move_out_from_slab_middle_A": {"Ga": -1.09}}, "structure": {"cell": {"a": 5.566}, "sites": [["In", "1a", 0, 0, 0], ["Ga", "3c", 0, 0.5, 0.5], ["P", "4e", 0.2602, 0.2602, 0.2602]], "relaxed_in": "r²SCAN", "starting_structure": "an ordered model of a disordered alloy, made by putting other elements into a structure from the Materials Project or the Crystallography Open Database and relaxing it with the learned potential PET-OMat", "slab": {"atoms": 32, "thickness_A": 22.3, "surface_cell": {"a": 5.57, "b": 5.57, "gamma": 90.0}}}, "ground_state": {"method": "r²SCAN", "program": "dft", "energy_above_hull_meV_per_atom": 25, "magnetic_order": "none"}, "notes_on_the_results": {"notes": ["Relaxing moves Ga atoms by up to 1.1 Å, so the values are of a face that has rearranged, and may no longer end as it was cut."]}, "run_times": {"this_property": ["The learned potential PET-OMat, first guess at the structure, which DFT may not use (8 atoms): 8 s on 4 vCPUs (AMD EPYC).", "The learned potential PET-OMat, screening and relaxations of candidate slabs, 3 runs (at most 128 atoms): from 50 s (1 face) to 3.3 min (9 faces) on 16 vCPUs (Intel Xeon), summing to 5.2 min.", "r²SCAN single point, 11 runs (cell with vacuum): from 19 s (40 atoms, 12 k-points) to 3.6 min (64 atoms, 50 k-points) on 16 vCPUs (AMD EPYC), summing to 12 min.", "r²SCAN single point, 11 runs: from 8 s (8 atoms, 80 k-points) to 77 s (8 atoms, 1,350 k-points) on 4 vCPUs (AMD EPYC), summing to 4.0 min.", "r²SCAN relaxation in a fixed cell, 8 runs (cell with vacuum): from 8 s (24 atoms, 9 k-points, 4 steps) to 2.5 min (128 atoms, 4 k-points, 8 steps) on 16 vCPUs (AMD EPYC), summing to 6.2 min.", "r²SCAN single point with band energies, 4 runs (cell with vacuum): from 23 s (32 atoms, 16 k-points, bands at 20 k-points) to 3.9 min (128 atoms, 4 k-points, bands at 12 k-points) on 16 vCPUs (AMD EPYC), summing to 6.9 min.", "r²SCAN single point with band energies (8 atoms, 54 k-points, bands at 1 k-point): 5 s on 4 vCPUs (AMD EPYC).", "HSE06 single point with band energies (8 atoms, 54 k-points, bands at 1 k-point): 12 s on 16 vCPUs (AMD EPYC).", "HSE06 single point, 3 runs (cell with vacuum): from 2.0 min (24 atoms, 9 k-points) to 3.7 min (40 atoms, 3 k-points) on 16 vCPUs (AMD EPYC), summing to 9.5 min.", "HSE06 single point (80 atoms, 2 k-points, cell with vacuum): 36 min on 32 vCPUs (AMD EPYC).", "Together these used 30 vCPU-hours.", "These runs were for 5 cuts of its faces together."]}}